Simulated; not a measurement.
{"series": "surface segregation, as the strain changes (dopant: S; crystal: Si; face: (001)-2×1; cover: none)", "what_changes": "the strain", "about": "These values are gathered from the members' own records, and the series may have further members that aren't given here. A pair of members is compared in the methods that have both. The methods disagree on it if two put it in opposite orders, each by more than any stated margin, and it's otherwise too close to tell if one is within that margin. Signs are counted likewise. A percentage is null where the mean size is within the margin. Agreement between methods doesn't show that they're right.", "quantities": [{"quantity": "the segregation energy from a deep layer to the lowest site in the outermost layer of the atoms that it replaces, with any cover left in place, in eV", "methods_and_checks": ["Plane-wave PAW DFT on slabs in the DFT code, with no zero-point terms. The structures were relaxed with r²SCAN+rVV10, and any other method is a single point on those. This sort of step missed our check against measurements. Against 6 measured segregation enthalpies on Si(001) and Ge(001), r²SCAN+rVV10 was off by 0.29 eV on average (53% of their mean size), and too low in 4. On the same structures the error was 0.30 eV (53%) in HSE06-D3(BJ), 0.26 eV (47%) in rev-vdW-DF2, 0.28 eV (51%) in RPBE. Of 9 differences over 0.3 eV between those cases, r²SCAN+rVV10 had the right sign in 8, and was off by 0.39 eV (72%) on average. The references are all one laboratory's, from growth that may not have reached equilibrium, and no compound was checked. RPBE has no dispersion term, so can put a state that dispersion binds, as it does a large adsorbed molecule, far too high. The methods' agreement is therefore also counted without it. "], "members": [{"member": "strained by −3.0% in its plane", "note": "Its own record lists a doubt. On a finer k-mesh, r²SCAN+rVV10 gives -3.16 eV. The program warned of one of its states in HSE06-D3(BJ).", "r²SCAN+rVV10": -3.19, "HSE06-D3(BJ)": -3.49, "rev-vdW-DF2": -2.89, "RPBE": -2.92}, {"member": "strained by −1.5% in its plane", "note": "Its own record lists a doubt. The program warned of one of its states in HSE06-D3(BJ).", "r²SCAN+rVV10": -3.18, "HSE06-D3(BJ)": -3.45, "rev-vdW-DF2": -2.91, "RPBE": -2.96}, {"member": "none", "note": "Its own record lists a doubt. On a finer k-mesh, r²SCAN+rVV10 gives -3.02 eV. Its deep reference's carrier lies at the surface, so the value depends on that depth. The program warned of one of its states in HSE06-D3(BJ).", "r²SCAN+rVV10": -3.1, "HSE06-D3(BJ)": -3.28, "rev-vdW-DF2": -2.89, "RPBE": -2.94}, {"member": "strained by +1.5% in its plane", "note": "Its own record lists a doubt. Its deep reference's carrier lies at the surface, so the value depends on that depth. The program warned of one of its states in HSE06-D3(BJ).", "r²SCAN+rVV10": -2.98, "HSE06-D3(BJ)": -3.18, "rev-vdW-DF2": -2.75, "RPBE": -2.83}, {"member": "strained by +3.0% in its plane", "note": "Its own record lists a doubt. In one of its states a bare dimer is flat, and the methods disagree on what that costs. Its deep reference's carrier lies at the surface, so the value depends on that depth. The program warned of one of its states in HSE06-D3(BJ).", "r²SCAN+rVV10": -2.82, "HSE06-D3(BJ)": -2.9, "rev-vdW-DF2": -2.64, "RPBE": -2.71}], "agreement": {"margin": 0.03, "all methods but RPBE": {"on_each_member's_sign": {"agree": 5, "disagree": 0}, "on_each_pair's_order": {"agree": 7, "disagree": 0, "too_close_to_tell": 3}}, "all methods": {"on_each_member's_sign": {"agree": 5, "disagree": 0}, "on_each_pair's_order": {"agree": 7, "disagree": 1, "too_close_to_tell": 2}}, "HSE06-D3(BJ) against r²SCAN+rVV10": {"on_each_member's_sign": {"agree": 5, "disagree": 0}, "on_each_pair's_order": {"agree": 9, "disagree": 0, "too_close_to_tell": 1}, "mean_difference": -0.206, "mean_absolute_difference_as_percent_of_the_mean_size": 6.7, "mean_absolute_difference_in_changes_between_members_as_percent_of_their_mean_size": 56.4}, "rev-vdW-DF2 against r²SCAN+rVV10": {"on_each_member's_sign": {"agree": 5, "disagree": 0}, "on_each_pair's_order": {"agree": 7, "disagree": 0, "too_close_to_tell": 3}, "mean_difference": 0.238, "mean_absolute_difference_as_percent_of_the_mean_size": 7.8, "mean_absolute_difference_in_changes_between_members_as_percent_of_their_mean_size": 31.9}, "RPBE against r²SCAN+rVV10": {"on_each_member's_sign": {"agree": 5, "disagree": 0}, "on_each_pair's_order": {"agree": 7, "disagree": 0, "too_close_to_tell": 3}, "mean_difference": 0.182, "mean_absolute_difference_as_percent_of_the_mean_size": 6.0, "mean_absolute_difference_in_changes_between_members_as_percent_of_their_mean_size": 41.5}}}, {"quantity": "the segregation energy from a deep layer to the lowest site in the second outermost layer of the atoms that it replaces, with any cover left in place, in eV", "methods_and_checks": ["Plane-wave PAW DFT on slabs in the DFT code, with no zero-point terms. The structures were relaxed with r²SCAN+rVV10, and any other method is a single point on those. This sort of step missed our check against measurements. Against 6 measured segregation enthalpies on Si(001) and Ge(001), r²SCAN+rVV10 was off by 0.29 eV on average (53% of their mean size), and too low in 4. On the same structures the error was 0.30 eV (53%) in HSE06-D3(BJ), 0.26 eV (47%) in rev-vdW-DF2, 0.28 eV (51%) in RPBE. Of 9 differences over 0.3 eV between those cases, r²SCAN+rVV10 had the right sign in 8, and was off by 0.39 eV (72%) on average. The references are all one laboratory's, from growth that may not have reached equilibrium, and no compound was checked. RPBE has no dispersion term, so can put a state that dispersion binds, as it does a large adsorbed molecule, far too high. The methods' agreement is therefore also counted without it. "], "members": [{"member": "strained by −3.0% in its plane", "note": "Its own record lists a doubt. On a finer k-mesh, r²SCAN+rVV10 gives -1.31 eV. The program warned of one of its states in HSE06-D3(BJ).", "r²SCAN+rVV10": -1.33, "HSE06-D3(BJ)": -1.62, "rev-vdW-DF2": -1.07, "RPBE": -1.03}, {"member": "strained by −1.5% in its plane", "note": "Its own record lists a doubt. The program warned of one of its states in HSE06-D3(BJ).", "r²SCAN+rVV10": -1.3, "HSE06-D3(BJ)": -1.55, "rev-vdW-DF2": -1.06, "RPBE": -1.05}, {"member": "none", "note": "Its own record lists a doubt. On a finer k-mesh, r²SCAN+rVV10 gives -1.13 eV. Its deep reference's carrier lies at the surface, so the value depends on that depth. The program warned of one of its states in HSE06-D3(BJ).", "r²SCAN+rVV10": -1.21, "HSE06-D3(BJ)": -1.37, "rev-vdW-DF2": -1.04, "RPBE": -1.04}, {"member": "strained by +1.5% in its plane", "note": "Its own record lists a doubt. Its deep reference's carrier lies at the surface, so the value depends on that depth. The program warned of one of its states in HSE06-D3(BJ).", "r²SCAN+rVV10": -1.12, "HSE06-D3(BJ)": -1.26, "rev-vdW-DF2": -1.07, "RPBE": -1.12}, {"member": "strained by +3.0% in its plane", "note": "Its own record lists a doubt. In one of its states a bare dimer is flat, and the methods disagree on what that costs. Its deep reference's carrier lies at the surface, so the value depends on that depth. The program warned of one of its states in HSE06-D3(BJ).", "r²SCAN+rVV10": -1.5, "HSE06-D3(BJ)": -1.27, "rev-vdW-DF2": -1.12, "RPBE": -1.27}], "agreement": {"margin": 0.03, "all methods but RPBE": {"on_each_member's_sign": {"agree": 5, "disagree": 0}, "on_each_pair's_order": {"agree": 0, "disagree": 3, "too_close_to_tell": 7}}, "all methods": {"on_each_member's_sign": {"agree": 5, "disagree": 0}, "on_each_pair's_order": {"agree": 0, "disagree": 6, "too_close_to_tell": 4}}, "HSE06-D3(BJ) against r²SCAN+rVV10": {"on_each_member's_sign": {"agree": 5, "disagree": 0}, "on_each_pair's_order": {"agree": 5, "disagree": 3, "too_close_to_tell": 2}, "mean_difference": -0.122, "mean_absolute_difference_as_percent_of_the_mean_size": 16.6, "mean_absolute_difference_in_changes_between_members_as_percent_of_their_mean_size": 130.7}, "rev-vdW-DF2 against r²SCAN+rVV10": {"on_each_member's_sign": {"agree": 5, "disagree": 0}, "on_each_pair's_order": {"agree": 4, "disagree": 0, "too_close_to_tell": 6}, "mean_difference": 0.22, "mean_absolute_difference_as_percent_of_the_mean_size": 17.0, "mean_absolute_difference_in_changes_between_members_as_percent_of_their_mean_size": 85.2}, "RPBE against r²SCAN+rVV10": {"on_each_member's_sign": {"agree": 5, "disagree": 0}, "on_each_pair's_order": {"agree": 4, "disagree": 3, "too_close_to_tell": 3}, "mean_difference": 0.19, "mean_absolute_difference_as_percent_of_the_mean_size": 14.7, "mean_absolute_difference_in_changes_between_members_as_percent_of_their_mean_size": 77.3}}}]}